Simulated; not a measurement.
{"formula": "CsLiPu2Se4", "space_group": "Cmcm", "property": "magnetic ground state among collinear orders", "method": {"name": "r²SCAN+rVV10", "program": "dft", "known_error": "On compounds of Ce, Yb and the actinides in our tests, it told rightly whether a magnet has a net moment or is an antiferromagnet in 29 of 41, and gave moments to 30 of 43 that have no magnetic order."}, "notes": ["The moments are spins alone, and a site's is that within a sphere whose radius is about 0.4 of its atom's shortest bond.", "A label such as Se1 counts that element's sites, in the structure's order.", "The values with spin–orbit coupling rest on a further run, with no atom moved and the spins started along c. All the others leave it out. A small change in an actinide's spin doesn't show that the coupling matters little.", "A partly filled 5f shell has several states in r²SCAN, and a calculation can end in one that is up to 0.1 eV per atom above the lowest, with another gap and another ranking of the magnetic orders.", "The moments on plutonium are the spins alone, without the orbital moment, which opposes the spin and is usually as large or larger. The real moments on plutonium, and their order, may be quite different, or they may vanish. With five 5f electrons plutonium's real moment is about 1 μB at most, and with six it is zero, so a larger spin here doesn't mean a larger real moment.", "r²SCAN puts the filled 5f levels of plutonium too high and the empty ones too low, so the real gap may be much wider than r²SCAN's."], "caution": "Some of these results are doubtful; see the notes after them.", "structure": {"cell": {"a": 4.294, "b": 14.637, "c": 14.744}, "sites": [["Cs", "4c", 0, 0.1082, 0.25], ["Li", "4c", 0, 0.8312, 0.25], ["Pu", "8f", 0, 0.3683, 0.0586], ["Se", "4a", 0, 0, 0], ["Se", "4c", 0, 0.4185, 0.25], ["Se", "8f", 0, 0.2569, 0.6051]], "relaxed_in": "r²SCAN+rVV10", "starting_structure": "a calculated one from the Alexandria database"}, "values": {"magnetic_order": "antiferromagnetic", "kind_of_order_is_decided_in_this_method": false, "net_moment_μB_per_formula_unit": 0.0, "site_moments_μB": {"Pu": [4.81, -4.81], "Se1": [0.07, -0.07], "Se2": [0.05, -0.05]}, "with_spin_orbit": {"sizes_of_spin_moments_μB": {"Pu": 4.65}}, "without_it_on_the_same_k_points": {"sizes_of_spin_moments_μB": {"Pu": 4.81}}, "list_of_orders": [{"order": "the ground state's order (spins opposed in none of the Pu–Pu pairs at 4.23 Å, none at 4.29 Å, all at 4.43 Å, none at 5.64 Å and none at 6.02 Å)", "energy_meV_per_magnetic_atom": -0.7}, {"order": "spins opposed in all of the Pu–Pu pairs at 4.23 Å, none at 4.29 Å, all at 4.43 Å, none at 5.64 Å and all at 6.02 Å", "energy_meV_per_magnetic_atom": -0.4}, {"order": "parallel spins", "energy_meV_per_magnetic_atom": 0}, {"order": "spins opposed in all of the Pu–Pu pairs at 4.23 Å, none at 4.29 Å, none at 4.43 Å, none at 5.64 Å and all at 6.02 Å", "energy_meV_per_magnetic_atom": 0.9}, {"order": "spins opposed in all of the Pu–Pu pairs at 4.23 Å, none at 4.29 Å, none at 4.43 Å, all at 5.64 Å and all at 6.02 Å", "energy_meV_per_magnetic_atom": 3.9}]}, "ground_state": {"method": "r²SCAN+rVV10", "program": "dft", "energy_above_hull_meV_per_atom": 0}, "notes_on_the_results": {"notes": ["By their coarse meshes of k-points, the list's energies can be several meV off.", "The magnetic order is undecided, since the lowest states are too close to rank with confidence. One of them has a net moment of 10.0 μB per formula unit, and the values are for another. Spins are parallel out to 4.29 Å, and opposed in all of the Pu–Pu pairs at 4.43 Å and in none at 5.64 Å. The spins form (010) layers 3.5 to 3.9 Å apart, two up and two down. The pairs that Se bridges at over 140° are Pu–Se–Pu at 5.64 Å (151°) and 6.02 Å (180°), all parallel.", "This is the lowest state found from 14 collinear starts. The list's distances and energies, per Pu, are from rougher runs with fewer k-points, on the structure relaxed from parallel spins. With the full k-points, and relaxed only where that promised a gain, this state lies 0.5 meV per Pu below parallel spins. Relaxing this order promised next to no gain, so its structure is the one to which the parallel start relaxed. The gap depends on the order: in r²SCAN+rVV10 and on the same k-points, another state, with a net moment of 10.0 μB per formula unit, has a gap that is 0.47 eV narrower. In the rougher runs, an opposed order at −0.4 meV per Pu has a gap in r²SCAN+rVV10 that is 0.64 eV wider than parallel spins'. The list leaves out further states, from +4.9 up.", "The ground state's band edges weren't searched for again with spin–orbit coupling, so its gap with that may be too wide."]}}